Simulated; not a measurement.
{"formula": "BiTaF8", "space_group": "P2_1/m", "property": "one free layer's structure and bands, and the energy to peel it off the crystal", "method": {"name": "r²SCAN+rVV10, with HSE06 for the gap that is marked so", "program": "dft", "known_error": "In our tests its exfoliation energies lay within the wide scatter of measurements for three crystals and 35% under the one measurement for a fourth, the gaps of 11 monolayers were on average a fifth narrower than tunnelling spectra give on a substrate (which itself narrows them), and the ionisation energies of three dichalcogenides were within 0.15 eV of the usual values on a substrate, so that with the narrow gaps their affinities came out 0.4 to 0.6 eV too large, while wide-gap BN's ionisation energy was 1.5 eV too small. Those tests were all without HSE06."}, "notes": ["X lies along the layer's a, and Y along its b.", "The layer's other figures leave out spin–orbit coupling.", "The layer was relaxed with about 14 Å of vacuum between its images, keeping its symmetry, and wasn't tested for distortions or unstable vibrations. Its cell is converged to about 0.3% by its stress, with any steps made between relaxations in fixed cells.", "The space group and the ground state are the bulk crystal's, as are the sizes of the errors in the later notes, though their warnings about the method hold for the layer too.", "The remaining notes are on the crystal's structure and ground state.", "Without spin–orbit coupling, the gap in r²SCAN+rVV10 of a compound of Pb, Bi or Po can be far wider than the real one, as it is in PbTe and Bi₂Te₃.", "With spin–orbit coupling a gap in r²SCAN+rVV10 is usually too narrow, so it needn't be nearer the real one than the gap without."], "caution": "Some of these results are doubtful; see the notes after them.", "values": {"exfoliation_energy_meV_per_Å2": 22.0, "exfoliation_energy_meV_per_atom": 53, "layer_band_gap_eV": 5.67, "layer_gap_is_direct": null, "layer_least_direct_gap_eV": 5.67, "layer_least_direct_gap_at": "a point 0.3 of the way from Γ to Y", "layer_band_gap_hse06_eV": 6.69, "layer_band_gap_with_spin_orbit_eV": 5.12, "layer_ionisation_energy_eV": 9.34, "layer_electron_affinity_eV": 3.67, "layer_magnetic_order": "none", "layer_thickness_between_outermost_nuclei_Å": 6.54, "layer_strain_when_freed_percent": {"least": -2.5, "greatest": 1.2}, "layer_spacing_in_the_crystal_Å": 6.1, "shortest_contact_between_layers_Å": 2.64}, "structure": {"free_layer": {"layer_group_in_its_standard_setting": "p2_1/m11", "cell": {"a": 6.817, "b": 6.91, "gamma": 90.0}, "columns": ["element", "x", "y", "height_Å"], "atoms": [["Bi", 0.25, 0.0939, -0.388], ["Bi", 0.75, 0.9061, 0.388], ["Ta", 0.75, 0.387, -1.946], ["Ta", 0.25, 0.613, 1.946], ["F", 0.75, 0.5727, -3.268], ["F", 0.75, 0.1793, -3.107], ["F", 0.0271, 0.3656, -1.744], ["F", 0.4729, 0.3656, -1.744], ["F", 0.5388, 0.9304, -1.185], ["F", 0.9612, 0.9304, -1.185], ["F", 0.75, 0.5997, -0.634], ["F", 0.75, 0.2277, -0.278], ["F", 0.25, 0.7723, 0.278], ["F", 0.25, 0.4003, 0.634], ["F", 0.0388, 0.0696, 1.185], ["F", 0.4612, 0.0696, 1.185], ["F", 0.5271, 0.6344, 1.744], ["F", 0.9729, 0.6344, 1.744], ["F", 0.25, 0.8207, 3.107], ["F", 0.25, 0.4273, 3.268]], "relaxed_in": "r²SCAN+rVV10"}, "bulk_crystal": {"cell": {"a": 6.305, "b": 6.737, "c": 7.089, "beta": 104.58}, "sites": [["Bi", "2e", 0.0712, 0.25, 0.4247], ["Ta", "2e", 0.6896, 0.25, 0.8152], ["F", "2e", 0.4525, 0.25, 0.9244], ["F", "2e", 0.5016, 0.25, 0.5605], ["F", "2e", 0.8842, 0.25, 0.0727], ["F", "2e", 0.9575, 0.25, 0.7157], ["F", "4f", 0.196, 0.5338, 0.6097], ["F", "4f", 0.2777, 0.029, 0.2019]], "relaxed_in": "r²SCAN+rVV10", "starting_structure": "a guess, made by putting other elements into another crystal's structure, and relaxing or resizing it with learned potentials"}}, "ground_state": {"method": "r²SCAN+rVV10", "program": "dft", "energy_above_hull_meV_per_atom": 10, "magnetic_order": "none"}, "notes_on_the_results": {"notes": ["The layer's gap comes out indirect, with its valence top at Γ and its conduction bottom at a point 0.4 of the way from Γ to Y, but by under 0.1 eV, too little for the method to settle.", "In HSE06, by the DFT code, at the same positions and without spin–orbit coupling, the layer's gap is 6.69 eV, direct or nearly so. The crystal's gap in HSE06 is 6.21 eV.", "In the DFT code's r²SCAN+rVV10, the layer's gap is 5.12 eV with spin–orbit coupling and 5.67 eV without.", "The shortest contact between the crystal's layers is Bi–F, which may be partly a chemical bond, unlike those in the van der Waals crystals of our tests."]}, "run_times": {"this_property": ["r²SCAN+rVV10 single point, 10 runs (20 atoms, 80 k-points): 7 to 13 s each on 16 vCPUs (AMD EPYC), summing to 98 s.", "r²SCAN+rVV10 single point, 3 runs (20 atoms, cell with vacuum): from 15 s (9 k-points) to 33 s (16 k-points) on 4 vCPUs (AMD EPYC), summing to 78 s.", "r²SCAN+rVV10 relaxation in a fixed cell, 5 runs (20 atoms, 16 k-points, cell with vacuum): from 11 s (5 steps) to 24 s (8 steps) on 16 vCPUs (AMD EPYC), summing to 87 s.", "r²SCAN+rVV10 single point with band energies, 4 runs (20 atoms, cell with vacuum): from 15 s (12 k-points, bands at 23 k-points) to 22 s (16 k-points, bands at 39 k-points) on 16 vCPUs (AMD EPYC), summing to 74 s.", "HSE06 single point with band energies (20 atoms, 9 k-points, bands at 2 k-points, cell with vacuum): 21 s on 32 vCPUs (AMD EPYC).", "HSE06 single point with band energies (20 atoms, 3×3×3 k-mesh, bands at 3 k-points): 23 s on 16 vCPUs (AMD EPYC).", "r²SCAN+rVV10+SOC single point with band energies, 2 runs (20 atoms, 9 k-points, cell with vacuum): 38 s (with a search for the band edges over many further k-points) and 67 s (bands at 18 k-points) on 16 vCPUs (AMD EPYC).", "Together these used 2.0 vCPU-hours."]}}